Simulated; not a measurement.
{"material": "amorphous Si₀.₈In₀.₂O₁.₁₆N₀.₅ on 4H-SiC", "family": "amorphous insulators on GaN and silicon carbide", "design": {"channel": "4H-SiC", "host": "Si", "guest": "In", "share": 0.2, "nitrogen": 0.3}, "what": "one cell of amorphous Si₀.₈In₀.₂O₁.₁₆N₀.₅", "formula": "In9N23O53Si37", "method": "Quenched from the melt with the learned potential PET-MAD, which also gave the vibrations, and relaxed with its cell in r²SCAN (our DFT code). The gap with vibrations is from one snapshot, so its difference from the gap at rest is noisy. A gap is at Γ. It passes over one filled level for every 20 anions, and up to as many empty ones that are spread over fewer than ten atoms. The optical permittivity is from r²SCAN in VASP.", "check_against_measurements": {"summary": "Barriers for holes were compared with 18 photoemission values from three groups, mostly of simple oxides on GaN. A change of insulator within one group's values was 0.63 eV off, against 1.03 eV for predicting no change, but among the metal oxides alone it was hardly better than predicting no change. Barriers for electrons failed the same check (1.6 eV off, no better than no change), and oxynitrides, the interface's own dipole and the other properties are unchecked.", "properties": {"barrier for holes": {"bar": "missed, with an error in a change of 0.63 eV, where 0.5 was allowed and predicting no change gives 1.03", "least_change_taken_as_resolved": "0.65 eV"}}, "failed": {"barrier for electrons": "an error in a change of 1.63 eV, against a bar of 0.50 and 1.60 for predicting no change"}}, "known_limit": "Against 12 measured cases on GaN and SiC, ten of this method's conduction edges were within about 0.8 eV, as often high as low. MgO's was about 3 eV too low, and that of an oxide of Al and Ti 1.5 eV too high. So a change in the barrier for electrons between insulators was no better than predicting none.", "caveats": ["By our own rule, a cell is partly crystallised if its cations' strongest Bragg peak is over half a perfect crystal's. Glassy ones have 0.15 to 0.4 of it, and some lie between.", "The hybrid's gaps of these glasses can miss those of real films by about 2 eV either way. Silica's is 9.9 eV against a measured 8.9 (Afanas'ev and Stesmans, 2000), and MgO's barriers on GaN are 2.3 eV for holes and 0.1 for electrons, against a measured 1.2 and 2.8 (Supardan and colleagues, 2019)."], "quench_ps": 13.8, "partly_crystallised": false, "density_g_cm3": 3.262, "optical_permittivity_zz": 2.997, "gap_ev": {"r2scan": 3.276, "hse06": 4.288, "dielectric_dependent_pbe0": 5.831, "dielectric_dependent_pbe0_with_vibrations": 5.881}, "cations": {"In": {"anions_around": 4.556, "median_bond_angstrom": 2.151}, "Si": {"anions_around": 4.0, "median_bond_angstrom": 1.661}}, "largest_force_left_ev_angstrom": 0.032, "structure_from_learned_potential": {"lattice_angstrom": [[11.892, 0.0, 0.0], [0.0, 11.892, 0.0], [0.0, 0.0, 11.892]], "sites_fractional": [["O", 0.8717, 0.4682, 0.223], ["O", 0.6342, 0.6073, 0.5473], ["O", 0.1458, 0.8865, 0.7328], ["O", 0.4339, 0.1395, 0.9994], ["Si", 0.3807, 0.406, 0.3593], ["O", 0.0652, 0.5423, 0.2654], ["Si", 0.1743, 0.328, 0.9388], ["O", 0.8096, 0.1309, 0.592], ["In", 0.2497, 0.1915, 0.1942], ["N", 0.2297, 0.7937, 0.5297], ["O", 0.3275, 0.3327, 0.4638], ["O", 0.6968, 0.9222, 0.6329], ["Si", 0.4953, 0.1621, 0.7069], ["N", 0.7096, 0.5341, 0.3734], ["Si", 0.7352, 0.8438, 0.7434], ["O", 0.7237, 0.0818, 0.7764], ["Si", 0.79, 0.4393, 0.7248], ["In", 0.2001, 0.4833, 0.1432], ["Si", 0.6345, 0.0316, 0.8652], ["Si", 0.3362, 0.8841, 0.4965], ["Si", 0.5053, 0.802, 0.328], ["O", 0.7109, 0.3407, 0.2396], ["Si", 0.8881, 0.375, 0.5064], ["Si", 0.2029, 0.2757, 0.4677], ["O", 0.3566, 0.9532, 0.6124], ["Si", 0.4078, 0.0105, 0.0391], ["Si", 0.0525, 0.1278, 0.8572], ["O", 0.041, 0.0083, 0.9189], ["In", 0.5644, 0.3241, 0.5346], ["O", 0.6622, 0.5398, 0.1588], ["O", 0.8971, 0.7773, 0.9646], ["Si", 0.5568, 0.2032, 0.0124], ["O", 0.8521, 0.8962, 0.4227], ["N", 0.6526, 0.752, 0.0642], ["O", 0.4131, 0.2998, 0.2715], ["O", 0.1596, 0.4675, 0.9162], ["Si", 0.5514, 0.3951, 0.8188], ["Si", 0.1876, 0.5996, 0.9079], ["N", 0.3165, 0.0229, 0.1495], ["N", 0.471, 0.8627, 0.4494], ["O", 0.0192, 0.5447, 0.0647], ["O", 0.2398, 0.6308, 0.0372], ["Si", 0.7289, 0.6317, 0.0814], ["Si", 0.925, 0.7914, 0.4588], ["N", 0.6483, 0.8869, 0.8581], ["O", 0.8928, 0.5079, 0.7739], ["O", 0.3366, 0.9367, 0.9409], ["N", 0.1877, 0.1691, 0.3759], ["O", 0.3592, 0.1551, 0.6908], ["N", 0.5268, 0.3021, 0.7103], ["N", 0.8517, 0.6741, 0.1574], ["Si", 0.518, 0.2086, 0.2731], ["Si", 0.9502, 0.5682, 0.1779], ["N", 0.7899, 0.4541, 0.5777], ["O", 0.1433, 0.5865, 0.4721], ["O", 0.3017, 0.4897, 0.2902], ["N", 0.0593, 0.9861, 0.3003], ["O", 0.2054, 0.8295, 0.2064], ["N", 0.2304, 0.3255, 0.0764], ["Si", 0.7054, 0.0588, 0.6425], ["Si", 0.6541, 0.8751, 0.142], ["Si", 0.7721, 0.5713, 0.4952], ["Si", 0.5733, 0.8117, 0.9588], ["N", 0.6072, 0.2256, 0.3886], ["Si", 0.0769, 0.8511, 0.2556], ["O", 0.0812, 0.6771, 0.8728], ["In", 0.0057, 0.8563, 0.8493], ["O", 0.4879, 0.642, 0.7134], ["O", 0.1858, 0.2577, 0.6036], ["N", 0.7926, 0.9115, 0.1419], ["O", 0.7814, 0.1308, 0.2754], ["N", 0.5283, 0.9206, 0.0547], ["N", 0.6538, 0.4855, 0.757], ["O", 0.7012, 0.7117, 0.7234], ["O", 0.0051, 0.837, 0.1421], ["O", 0.175, 0.1115, 0.7757], ["Si", 0.6178, 0.6106, 0.6926], ["Si", 0.3041, 0.921, 0.2475], ["Si", 0.7392, 0.2429, 0.3307], ["Si", 0.0755, 0.4971, 0.3969], ["O", 0.65, 0.1086, 0.9762], ["N", 0.4928, 0.4581, 0.4314], ["O", 0.5211, 0.6683, 0.345], ["In", 0.8776, 0.9947, 0.2798], ["Si", 0.1518, 0.0331, 0.4002], ["N", 0.0365, 0.7571, 0.3588], ["In", 0.5272, 0.0337, 0.4514], ["O", 0.4724, 0.0831, 0.2967], ["O", 0.2905, 0.6278, 0.8219], ["In", 0.9259, 0.5945, 0.9169], ["O", 0.614, 0.8631, 0.2734], ["O", 0.1165, 0.0002, 0.5325], ["O", 0.5678, 0.2201, 0.1459], ["In", 0.3469, 0.7699, 0.0489], ["Si", 0.7381, 0.471, 0.2479], ["O", 0.7996, 0.3027, 0.7423], ["Si", 0.4259, 0.618, 0.8346], ["O", 0.5692, 0.3136, 0.9311], ["N", 0.0642, 0.2463, 0.9253], ["Si", 0.883, 0.213, 0.6776], ["O", 0.8418, 0.6845, 0.4903], ["O", 0.4034, 0.8195, 0.2317], ["O", 0.7627, 0.5723, 0.9666], ["O", 0.9482, 0.4823, 0.4449], ["Si", 0.2418, 0.2212, 0.7224], ["O", 0.9591, 0.136, 0.755], ["O", 0.9556, 0.2952, 0.5924], ["O", 0.8664, 0.8578, 0.7513], ["Si", 0.1248, 0.8778, 0.5981], ["N", 0.4665, 0.7213, 0.926], ["N", 0.5776, 0.1139, 0.5982], ["Si", 0.5757, 0.567, 0.4148], ["In", 0.2965, 0.9758, 0.7726], ["O", 0.1222, 0.3732, 0.4145], ["O", 0.5113, 0.0701, 0.8093], ["O", 0.8318, 0.2951, 0.4151], ["Si", 0.8805, 0.8052, 0.0977], ["O", 0.4574, 0.4869, 0.8621], ["N", 0.0217, 0.7834, 0.5669], ["N", 0.2771, 0.9569, 0.3821], ["O", 0.2611, 0.307, 0.8247], ["Si", 0.1203, 0.7206, 0.4738]]}, "structure_after_r2scan": {"lattice_angstrom": [[12.1, 0.22, -0.223], [0.22, 11.86, 0.325], [-0.223, 0.325, 11.52]], "sites_fractional": [["O", 0.8795, 0.4658, 0.2279], ["O", 0.637, 0.6085, 0.5359], ["O", 0.1475, 0.8858, 0.7377], ["O", 0.4383, 0.1509, 0.9989], ["Si", 0.3832, 0.4095, 0.3573], ["O", 0.063, 0.5519, 0.2674], ["Si", 0.172, 0.333, 0.9352], ["O", 0.7976, 0.1409, 0.6014], ["In", 0.2629, 0.1962, 0.1968], ["N", 0.2323, 0.7809, 0.5445], ["O", 0.3332, 0.3275, 0.4623], ["O", 0.6842, 0.9347, 0.6256], ["Si", 0.4886, 0.1683, 0.7181], ["N", 0.7091, 0.5236, 0.3649], ["Si", 0.7292, 0.8447, 0.7389], ["O", 0.719, 0.0761, 0.7876], ["Si", 0.7892, 0.4364, 0.7303], ["In", 0.1937, 0.4882, 0.1401], ["Si", 0.6325, 0.0251, 0.8802], ["Si", 0.3324, 0.8661, 0.4959], ["Si", 0.5028, 0.7991, 0.3219], ["O", 0.7314, 0.3296, 0.2228], ["Si", 0.894, 0.3698, 0.5141], ["Si", 0.2117, 0.2719, 0.4595], ["O", 0.3611, 0.9477, 0.6049], ["Si", 0.411, 0.0197, 0.0355], ["Si", 0.0589, 0.1254, 0.8656], ["O", 0.0616, 0.0015, 0.9315], ["In", 0.5658, 0.3226, 0.5425], ["O", 0.6731, 0.5296, 0.1396], ["O", 0.8949, 0.7881, 0.9601], ["Si", 0.5618, 0.2031, 0.0242], ["O", 0.86, 0.8888, 0.4196], ["N", 0.6421, 0.7518, 0.0732], ["O", 0.4186, 0.3059, 0.2703], ["O", 0.1539, 0.474, 0.9025], ["Si", 0.5527, 0.3996, 0.8252], ["Si", 0.184, 0.6052, 0.8921], ["N", 0.3274, 0.0324, 0.1508], ["N", 0.4641, 0.8394, 0.4518], ["O", 0.0146, 0.5461, 0.0605], ["O", 0.2332, 0.6347, 0.0261], ["Si", 0.7288, 0.6365, 0.0742], ["Si", 0.9331, 0.7802, 0.4572], ["N", 0.6478, 0.8813, 0.8569], ["O", 0.8896, 0.5027, 0.7804], ["O", 0.3333, 0.947, 0.942], ["N", 0.1979, 0.1618, 0.3753], ["O", 0.3543, 0.1551, 0.6972], ["N", 0.5201, 0.3062, 0.7216], ["N", 0.8493, 0.6741, 0.1545], ["Si", 0.5237, 0.2104, 0.2942], ["Si", 0.9493, 0.5677, 0.1767], ["N", 0.7944, 0.45, 0.5784], ["O", 0.1519, 0.5735, 0.4806], ["O", 0.3027, 0.4985, 0.2837], ["N", 0.0584, 0.9902, 0.2899], ["O", 0.201, 0.8396, 0.1867], ["N", 0.2287, 0.3322, 0.0762], ["Si", 0.696, 0.0696, 0.6491], ["Si", 0.6496, 0.8772, 0.1419], ["Si", 0.7711, 0.5679, 0.4883], ["Si", 0.5654, 0.8119, 0.9566], ["N", 0.6195, 0.251, 0.3928], ["Si", 0.0791, 0.8543, 0.251], ["O", 0.075, 0.6852, 0.8565], ["In", 0.9999, 0.8698, 0.8457], ["O", 0.4878, 0.6504, 0.7043], ["O", 0.1833, 0.2639, 0.5969], ["N", 0.7848, 0.9113, 0.1397], ["O", 0.7754, 0.1185, 0.3053], ["N", 0.5323, 0.9302, 0.043], ["N", 0.6526, 0.4848, 0.7542], ["O", 0.6958, 0.7164, 0.7099], ["O", 0.9961, 0.8392, 0.1427], ["O", 0.1719, 0.1145, 0.7744], ["Si", 0.6159, 0.6147, 0.6853], ["Si", 0.2995, 0.9208, 0.2384], ["Si", 0.7465, 0.2426, 0.3374], ["Si", 0.081, 0.4929, 0.3999], ["O", 0.6533, 0.109, 0.9857], ["N", 0.4896, 0.4627, 0.4345], ["O", 0.5277, 0.6653, 0.3224], ["In", 0.8787, 0.9942, 0.2726], ["Si", 0.1513, 0.0289, 0.3944], ["N", 0.049, 0.757, 0.3614], ["In", 0.5109, 0.0042, 0.4925], ["O", 0.4714, 0.0943, 0.3399], ["O", 0.2885, 0.6329, 0.81], ["In", 0.9227, 0.6095, 0.906], ["O", 0.6047, 0.8709, 0.2745], ["O", 0.1166, 0.9896, 0.5291], ["O", 0.5694, 0.203, 0.1633], ["In", 0.333, 0.7732, 0.039], ["Si", 0.747, 0.4602, 0.2399], ["O", 0.7989, 0.2992, 0.7588], ["Si", 0.4234, 0.6264, 0.8269], ["O", 0.5768, 0.3209, 0.9473], ["N", 0.0691, 0.2475, 0.9218], ["Si", 0.8766, 0.2079, 0.6938], ["O", 0.8496, 0.6724, 0.4771], ["O", 0.3982, 0.8191, 0.2215], ["O", 0.759, 0.6029, 0.9474], ["O", 0.965, 0.4711, 0.459], ["Si", 0.2373, 0.2251, 0.7232], ["O", 0.9514, 0.1188, 0.7727], ["O", 0.9553, 0.2849, 0.6114], ["O", 0.8592, 0.8573, 0.7413], ["Si", 0.1243, 0.8655, 0.6015], ["N", 0.4561, 0.7312, 0.9188], ["N", 0.5661, 0.1254, 0.6043], ["Si", 0.5774, 0.5605, 0.4029], ["In", 0.2925, 0.9781, 0.7649], ["O", 0.1347, 0.3703, 0.389], ["O", 0.5101, 0.0663, 0.8189], ["O", 0.8449, 0.2966, 0.4143], ["Si", 0.8746, 0.8084, 0.096], ["O", 0.4614, 0.4955, 0.8634], ["N", 0.0276, 0.7679, 0.5744], ["N", 0.2689, 0.9408, 0.3765], ["O", 0.2585, 0.3099, 0.8236], ["Si", 0.1281, 0.7082, 0.4838]]}, "run_times": ["r²SCAN and HSE06 on the channel's crystal in our DFT code (8 atoms): 8 s on 16 vCPUs (Intel Xeon).", "melt, quench and vibrations of the glass with PET-MAD, 6 runs (122 atoms): 2,942 to 3,242 s each on 4 vCPUs (AMD EPYC).", "r²SCAN relaxation of the glass in our DFT code, 5 runs (122 atoms): 268 to 362 s each on 16 vCPUs (Intel Xeon).", "levels of the glass in our DFT code, once with HSE06 and twice with dielectric-dependent PBE0, 5 runs (122 atoms): 294 to 440 s each on 16 vCPUs (Intel Xeon).", "r²SCAN relaxation of the glass in our DFT code, with no result: 646 s on 16 vCPUs (Intel Xeon).", "melt and quench of the insulator on the channel with PET-MAD, 10 runs (295 atoms): 784 to 2,052 s each on 16 vCPUs (AMD EPYC, Intel Xeon).", "r²SCAN relaxation of the stack in our DFT code, 10 runs (391 atoms): 206 to 407 s each on 16 vCPUs (Intel Xeon)."]}